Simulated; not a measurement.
{"material": "Hf₂Pd on ZnO(10-10)", "family": "contacts to zinc oxide and gallium oxide", "design": {"semiconductor": "ZnO", "face": "(10-10)", "contact": "Hf2Pd"}, "name": "Hf₂Pd on ZnO(10-10)", "semiconductor": "ZnO", "semiconductor_face": "(10-10)", "contact": "Hf2Pd", "contact_structure": "relaxed from COD 1522586", "contact_space_group": "I4/mmm", "spin": "none, so any magnetic order is left out", "terminating_element": null, "segregated_element": null, "method": "Periodic cells of alternating semiconductor and contact, each with two interfaces and its own orientation of the contact, which takes the strain. The learned potential PET-MAD chose each cell's endings and arrangement. Our DFT code then relaxed all but the semiconductor's middle in r²SCAN (PAW, 480 eV). A barrier joins r²SCAN's Fermi level to the bulk's HSE06 band edges through the electrostatic potential in that middle, with spin–orbit coupling in the valence edge. It and the interface energy are means of the cell's two interfaces. The interface energy is against the bulk semiconductor and the strained contact, whose strain energy is the learned potential's, at the chemical potentials given, which are in the middle of any range that is left free, and against the pure element for any added atoms. That with no reservoir has each cell at the potentials that favour it least, of those that the two crystals allow. A relaxation has settled once its forces are under 0.12 eV/Å and the next step promises under 0.03 eV, or once they are under 0.35 eV/Å and two steps have gained under 0.03 eV.", "check_against_measurements": {"summary": "This method failed its comparison with measurements on such contacts. Against published electron barriers of 28 contacts on ZnO and β-Ga₂O₃, it was 0.57 eV off (root mean square), and 0.28 eV too low on average. The difference between two contacts was 0.75 eV off, which is worse than the 0.25 eV of predicting none, as it makes barriers vary with the metal far more than measured ones do. Compounds and interface energies are unchecked. That comparison came before the search was made to favour stoichiometric faces, and a rerun of most of its cases was still worse than predicting none. The calculated gaps of ZnO and β-Ga₂O₃ are only 2.50 and 4.19 eV, against a measured 3.35 (as quoted in Allen's thesis, University of Canterbury, 2008) and 4.88 (as quoted by Mock et al., Physical Review B 96, 245205, 2017), so hole barriers are probably too low. So these values are this method's, and aren't known to be a real contact's.", "properties": {}}, "notes": ["every interface is clean and at 0 K; the search lets the outer 3 to 4 Å of each crystal mix, which for a reactive metal can take up most or all of the contact, as that may be only 11 Å thick", "the search is short and can miss the lowest arrangement, and the barriers have no image lowering or band bending", "the k-mesh is shifted to leave out the zone's centre, so states at a band's very edge aren't sampled; a negative barrier means that the Fermi level lies in the band, and its size is rough", "VASP supplied the band edges' small steps from the k-mesh to the true extrema, and the spin–orbit shift", "in choosing the cells, any more or less O than a stoichiometric face has was priced at whichever end of the semiconductor's range of chemical potentials favours it least"], "caution": "Some of these results are doubtful; see the notes after them.", "electron_barrier_eV": -0.13, "hole_barrier_eV": 2.63, "hse06_band_gap_eV": 2.5, "interface_energy_J_per_m2": -2.25, "interface_energy_with_no_reservoir_J_per_m2": -1.48, "values_are": "means over the cells", "cells_without_a_result": 0, "barrier_standard_error_eV": 0.27, "barrier_standard_error_is": "from the 0.27 eV by which such a contact's cells usually scatter", "chemical_potentials_against_the_elements_eV": {"Zn": -1.64, "O": -1.64, "Hf": -0.39, "Pd": -0.78}, "cells": [{"contact_face": "(001)", "contact_strains_percent": [6.6, -0.9], "area_angstrom2": 67.7, "formula": "Hf36O69Pd18Zn65", "electron_barrier_eV": -0.13, "hole_barrier_eV": 2.63, "interface_energy_J_per_m2": -2.25, "rough_electron_barriers_at_the_semiconductors_upper_and_lower_faces_from_the_field_in_its_middle_eV": [0.07, -0.34], "k_mesh": [4, 4, 1], "largest_force_eV_per_angstrom": 0.056, "relaxation_settled": true, "thickest_mixed_layer_angstrom": 3.6, "contact_atoms": 54, "contact_atoms_over_3.6_angstrom_from_the_semiconductors": 30, "structure_from_the_learned_potential": {"lattice_angstrom": [[6.478, 0.0, 0.0], [0.0, 10.451, 0.0], [1.688, -4.797, 39.002]], "species": ["Hf", "Hf", "Hf", "Hf", "Hf", "Hf", "Pd", "Pd", "Pd", "Pd", "O", "Pd", "Pd", "Hf", "Hf", "Hf", "Hf", "O", "Zn", "Hf", "Zn", "O", "Hf", "O", "O", "Zn", "O", "Zn", "Zn", "O", "Zn", "Zn", "Zn", "O", "O", "Zn", "O", "O", "Zn", "Zn", "O", "O", "O", "Zn", "Zn", "O", "Zn", "Zn", "Zn", "O", "Zn", "O", "Zn", "O", "Zn", "O", "Zn", "O", "Zn", "O", "Zn", "O", "Zn", "O", "Zn", "O", "Zn", "O", "Zn", "O", "Zn", "O", "Zn", "O", "Zn", "O", "Zn", "O", "Zn", "O", "Zn", "O", "Zn", "O", "Zn", "O", "Zn", "O", "Zn", "O", "Zn", "O", "Zn", "O", "Zn", "O", "Zn", "O", "Zn", "O", "Zn", "O", "Zn", "O", "Zn", "O", "Zn", "O", "Zn", "O", "Zn", "O", "Zn", "Zn", "Zn", "Zn", "O", "O", "O", "O", "O", "O", "Zn", "Zn", "Zn", "Zn", "O", "O", "Zn", "Zn", "O", "O", "O", "O", "Zn", "Zn", "O", "O", "Zn", "Zn", "Zn", "Zn", "O", "O", "O", "O", "Zn", "Zn", "O", "O", "Hf", "Hf", "O", "O", "Hf", "Hf", "Hf", "Hf", "Pd", "Pd", "Pd", "Pd", "Pd", "Pd", "Hf", "Hf", "Hf", "Hf", "Hf", "Hf", "Hf", "Hf", "Hf", "Hf", "Hf", "Hf", "Pd", "Pd", "Pd", "Pd", "Pd", "Pd", "Hf", "Hf", "Hf", "Hf", "Hf", "Hf"], "cartesian_positions_angstrom": [[4.808, 0.291, -15.165], [1.508, 3.821, -15.306], [4.764, 3.697, -15.283], [1.462, 7.226, -15.199], [1.556, 0.234, -15.105], [4.874, 7.236, -15.097], [3.002, 2.252, -13.742], [0.104, 2.07, -13.654], [3.2, 8.814, -13.739], [3.17, 5.474, -13.678], [0.009, 7.571, -13.509], [6.268, 5.045, -13.515], [4.518, 0.394, -12.459], [1.65, 7.35, -12.081], [5.209, 8.244, -11.915], [4.835, 3.153, -11.883], [1.643, 3.788, -11.897], [0.765, 9.034, -11.414], [3.729, 5.668, -11.07], [1.519, 0.435, -10.862], [6.132, 5.582, -10.849], [1.642, 2.454, -10.371], [4.756, 0.358, -9.96], [4.793, 2.43, -9.966], [4.943, 8.73, -9.938], [1.733, 5.759, -9.582], [2.851, 0.1, -9.408], [0.037, 3.482, -9.429], [3.201, 3.599, -9.415], [0.183, 0.408, -9.367], [3.259, 7.711, -9.343], [-0.015, 7.528, -9.172], [0.05, 5.299, -7.479], [6.483, 3.273, -7.506], [3.253, 8.39, -7.488], [3.188, 5.312, -7.448], [3.236, 3.265, -7.5], [0.028, 8.437, -7.449], [3.145, 10.345, -7.364], [0.056, 10.398, -7.41], [4.835, 0.607, -6.658], [4.86, 5.833, -6.574], [1.606, 0.655, -6.509], [4.856, 2.62, -6.6], [1.622, 2.641, -6.57], [1.61, 5.848, -6.408], [4.872, 7.818, -6.502], [1.638, 7.805, -6.486], [4.858, 0.031, -4.672], [4.859, 8.497, -4.687], [4.859, 5.207, -4.653], [4.859, 3.222, -4.724], [1.618, 0.013, -4.616], [1.623, 8.493, -4.668], [1.618, 5.178, -4.572], [1.62, 3.213, -4.695], [3.239, 7.846, -3.74], [3.239, 5.866, -3.74], [3.239, 2.62, -3.74], [3.239, 0.64, -3.74], [6.478, 7.846, -3.74], [6.478, 5.866, -3.74], [6.478, 2.62, -3.74], [6.478, 0.64, -3.74], [6.478, 0.008, -1.87], [6.478, 8.479, -1.87], [6.478, 5.233, -1.87], [6.478, 3.253, -1.87], [3.239, 0.008, -1.87], [3.239, 8.479, -1.87], [3.239, 5.233, -1.87], [3.239, 3.253, -1.87], [4.858, 7.846, -0.935], [4.858, 5.866, -0.935], [4.858, 2.62, -0.935], [4.858, 0.64, -0.935], [1.619, 7.846, -0.935], [1.619, 5.866, -0.935], [1.619, 2.62, -0.935], [1.619, 0.64, -0.935], [1.619, 0.008, 0.935], [1.619, 8.479, 0.935], [1.619, 5.233, 0.935], [1.619, 3.253, 0.935], [4.858, 0.008, 0.935], [4.858, 8.479, 0.935], [4.858, 5.233, 0.935], [4.858, 3.253, 0.935], [6.478, 7.846, 1.87], [6.478, 5.866, 1.87], [6.478, 2.62, 1.87], [6.478, 0.64, 1.87], [3.239, 7.846, 1.87], [3.239, 5.866, 1.87], [3.239, 2.62, 1.87], [3.239, 0.64, 1.87], [3.239, 0.008, 3.74], [3.239, 8.479, 3.74], [3.239, 5.233, 3.74], [3.239, 3.253, 3.74], [6.478, 0.008, 3.74], [6.478, 8.479, 3.74], [6.478, 5.233, 3.74], [6.478, 3.253, 3.74], [1.619, 7.831, 4.64], [1.619, 5.852, 4.711], [1.62, 2.625, 4.656], [1.619, 0.647, 4.651], [4.858, 7.834, 4.642], [4.858, 5.854, 4.706], [4.858, 2.625, 4.662], [4.858, 0.647, 4.65], [4.856, 10.434, 6.481], [1.62, 10.434, 6.482], [4.857, 5.212, 6.557], [1.619, 5.219, 6.569], [1.622, 3.247, 6.55], [1.62, 8.45, 6.532], [4.859, 8.449, 6.536], [4.859, 3.24, 6.561], [6.475, 0.623, 7.394], [3.239, 0.622, 7.4], [3.238, 7.799, 7.411], [0.003, 7.799, 7.41], [0.01, 2.598, 7.446], [3.232, 2.596, 7.448], [3.244, 5.823, 7.564], [6.471, 5.823, 7.564], [0.007, 10.398, 9.216], [3.227, 10.4, 9.226], [3.227, 8.412, 9.312], [0.015, 8.411, 9.313], [0.014, 3.236, 9.361], [3.231, 3.233, 9.364], [3.28, 5.202, 9.41], [6.438, 5.204, 9.41], [1.616, 0.581, 10.071], [4.856, 0.562, 10.089], [4.863, 2.53, 10.163], [4.859, 7.911, 10.185], [1.621, 7.874, 10.228], [1.622, 2.562, 10.316], [1.621, 5.831, 10.41], [4.858, 5.928, 10.483], [1.631, 8.892, 11.996], [4.859, 8.823, 12.01], [1.537, 0.689, 12.062], [4.939, 0.709, 12.076], [6.351, 4.235, 12.123], [3.368, 4.228, 12.122], [1.624, 5.393, 12.42], [4.86, 5.635, 12.589], [0.1, 6.764, 12.701], [3.144, 6.76, 12.714], [0.009, 8.798, 13.253], [3.241, 8.802, 13.26], [3.21, 2.643, 13.336], [0.033, 2.66, 13.345], [1.668, 0.419, 14.73], [4.81, 0.44, 14.74], [1.627, 4.024, 15.192], [4.846, 3.996, 15.197], [4.865, 7.87, 15.364], [1.61, 7.894, 15.391], [6.47, 5.895, 16.521], [3.242, 5.905, 16.526], [3.233, 2.291, 16.657], [-0.002, 2.305, 16.668], [6.475, 9.555, 16.707], [3.238, 9.54, 16.717], [4.855, 0.709, 18.73], [4.853, 7.642, 18.577], [4.852, 4.185, 18.512], [1.614, 0.729, 18.728], [1.615, 7.626, 18.576], [1.616, 4.182, 18.511], [3.277, 2.577, 20.249], [3.219, 9.351, 20.275], [3.262, 5.855, 20.171], [6.423, 2.585, 20.217], [6.475, 9.317, 20.273], [6.445, 5.874, 20.175], [4.86, 0.753, 21.854], [4.839, 7.589, 21.848], [4.859, 4.206, 21.925], [1.577, 0.754, 21.835], [1.627, 7.571, 21.836], [1.609, 4.201, 21.847]]}, "structure_relaxed_in_r2scan": {"lattice_angstrom": [[6.478, 0.0, 0.0], [0.0, 10.451, 0.0], [1.739, -4.817, 39.063]], "species": ["Hf", "Hf", "Hf", "Hf", "Hf", "Hf", "Pd", "Pd", "Pd", "Pd", "O", "Pd", "Pd", "Hf", "Hf", "Hf", "Hf", "O", "Zn", "Hf", "Zn", "O", "Hf", "O", "O", "Zn", "O", "Zn", "Zn", "O", "Zn", "Zn", "Zn", "O", "O", "Zn", "O", "O", "Zn", "Zn", "O", "O", "O", "Zn", "Zn", "O", "Zn", "Zn", "Zn", "O", "Zn", "O", "Zn", "O", "Zn", "O", "Zn", "O", "Zn", "O", "Zn", "O", "Zn", "O", "Zn", "O", "Zn", "O", "Zn", "O", "Zn", "O", "Zn", "O", "Zn", "O", "Zn", "O", "Zn", "O", "Zn", "O", "Zn", "O", "Zn", "O", "Zn", "O", "Zn", "O", "Zn", "O", "Zn", "O", "Zn", "O", "Zn", "O", "Zn", "O", "Zn", "O", "Zn", "O", "Zn", "O", "Zn", "O", "Zn", "O", "Zn", "O", "Zn", "Zn", "Zn", "Zn", "O", "O", "O", "O", "O", "O", "Zn", "Zn", "Zn", "Zn", "O", "O", "Zn", "Zn", "O", "O", "O", "O", "Zn", "Zn", "O", "O", "Zn", "Zn", "Zn", "Zn", "O", "O", "O", "O", "Zn", "Zn", "O", "O", "Hf", "Hf", "O", "O", "Hf", "Hf", "Hf", "Hf", "Pd", "Pd", "Pd", "Pd", "Pd", "Pd", "Hf", "Hf", "Hf", "Hf", "Hf", "Hf", "Hf", "Hf", "Hf", "Hf", "Hf", "Hf", "Pd", "Pd", "Pd", "Pd", "Pd", "Pd", "Hf", "Hf", "Hf", "Hf", "Hf", "Hf"], "cartesian_positions_angstrom": [[4.738, 0.274, -15.198], [1.464, 3.762, -15.34], [4.723, 3.678, -15.308], [1.431, 7.173, -15.238], [1.51, 0.216, -15.166], [4.799, 7.186, -15.134], [2.949, 2.206, -13.764], [0.04, 2.023, -13.704], [3.188, 8.82, -13.786], [3.094, 5.412, -13.762], [-0.013, 7.615, -13.538], [6.271, 5.093, -13.613], [4.403, 0.386, -12.44], [1.636, 7.384, -12.115], [5.211, 8.272, -11.929], [4.84, 3.146, -11.853], [1.637, 3.723, -11.875], [0.767, 9.052, -11.422], [3.716, 5.672, -11.202], [1.547, 0.41, -10.828], [6.145, 5.588, -10.919], [1.648, 2.438, -10.37], [4.768, 0.359, -9.926], [4.794, 2.427, -9.951], [4.947, 8.71, -9.938], [1.746, 5.789, -9.612], [2.866, 0.077, -9.38], [0.047, 3.528, -9.436], [3.215, 3.674, -9.431], [0.198, 0.392, -9.352], [3.256, 7.705, -9.34], [0.03, 7.56, -9.188], [0.057, 5.345, -7.515], [6.489, 3.307, -7.506], [3.256, 8.414, -7.464], [3.188, 5.351, -7.502], [3.246, 3.284, -7.498], [0.037, 8.458, -7.433], [3.147, 10.368, -7.363], [0.062, 10.418, -7.407], [4.84, 0.632, -6.639], [4.865, 5.849, -6.57], [1.61, 0.678, -6.496], [4.862, 2.651, -6.614], [1.632, 2.673, -6.589], [1.613, 5.863, -6.41], [4.879, 7.828, -6.513], [1.646, 7.81, -6.484], [4.858, 0.036, -4.695], [4.859, 8.503, -4.672], [4.859, 5.213, -4.685], [4.86, 3.227, -4.705], [1.617, 0.019, -4.631], [1.623, 8.502, -4.648], [1.618, 5.182, -4.602], [1.619, 3.216, -4.679], [3.239, 7.846, -3.74], [3.239, 5.866, -3.74], [3.239, 2.62, -3.74], [3.239, 0.64, -3.74], [6.478, 7.846, -3.74], [6.478, 5.866, -3.74], [6.478, 2.62, -3.74], [6.478, 0.64, -3.74], [6.478, 0.008, -1.87], [6.478, 8.479, -1.87], [6.478, 5.233, -1.87], [6.478, 3.253, -1.87], [3.239, 0.008, -1.87], [3.239, 8.479, -1.87], [3.239, 5.233, -1.87], [3.239, 3.253, -1.87], [4.858, 7.846, -0.935], [4.858, 5.866, -0.935], [4.858, 2.62, -0.935], [4.858, 0.64, -0.935], [1.619, 7.846, -0.935], [1.619, 5.866, -0.935], [1.619, 2.62, -0.935], [1.619, 0.64, -0.935], [1.619, 0.008, 0.935], [1.619, 8.479, 0.935], [1.619, 5.233, 0.935], [1.619, 3.253, 0.935], [4.858, 0.008, 0.935], [4.858, 8.479, 0.935], [4.858, 5.233, 0.935], [4.858, 3.253, 0.935], [6.478, 7.846, 1.87], [6.478, 5.866, 1.87], [6.478, 2.62, 1.87], [6.478, 0.64, 1.87], [3.239, 7.846, 1.87], [3.239, 5.866, 1.87], [3.239, 2.62, 1.87], [3.239, 0.64, 1.87], [3.239, 0.008, 3.74], [3.239, 8.479, 3.74], [3.239, 5.233, 3.74], [3.239, 3.253, 3.74], [6.478, 0.008, 3.74], [6.478, 8.479, 3.74], [6.478, 5.233, 3.74], [6.478, 3.253, 3.74], [1.619, 7.829, 4.648], [1.619, 5.849, 4.709], [1.619, 2.632, 4.691], [1.62, 0.654, 4.628], [4.858, 7.837, 4.656], [4.858, 5.857, 4.697], [4.859, 2.627, 4.687], [4.857, 0.649, 4.631], [4.853, 10.458, 6.487], [1.62, 10.457, 6.481], [4.858, 5.215, 6.566], [1.618, 5.219, 6.591], [1.617, 3.253, 6.57], [1.617, 8.464, 6.513], [4.859, 8.464, 6.528], [4.858, 3.249, 6.563], [6.477, 0.658, 7.348], [3.236, 0.65, 7.364], [3.232, 7.818, 7.418], [0.006, 7.814, 7.42], [-0.001, 2.626, 7.528], [3.237, 2.62, 7.518], [3.248, 5.844, 7.55], [6.467, 5.84, 7.558], [0.01, 10.451, 9.197], [3.218, 10.453, 9.228], [3.207, 8.446, 9.284], [0.029, 8.446, 9.29], [-0.02, 3.272, 9.41], [3.251, 3.275, 9.396], [3.304, 5.232, 9.426], [6.412, 5.23, 9.437], [1.61, 0.653, 10.019], [4.857, 0.562, 10.035], [4.842, 2.55, 10.363], [4.854, 8.002, 10.163], [1.62, 7.927, 10.255], [1.627, 2.607, 10.395], [1.626, 5.874, 10.373], [4.851, 6.027, 10.484], [1.652, 8.992, 11.988], [4.835, 8.839, 11.999], [1.372, 0.673, 12.044], [5.077, 0.704, 12.065], [6.304, 4.382, 12.204], [3.418, 4.366, 12.203], [1.625, 5.446, 12.362], [4.859, 5.84, 12.601], [0.16, 6.89, 12.642], [3.078, 6.872, 12.722], [-0.002, 8.888, 13.227], [3.236, 8.895, 13.251], [3.239, 2.656, 13.214], [0.008, 2.703, 13.243], [1.682, 0.584, 14.831], [4.803, 0.531, 14.823], [1.637, 3.871, 15.091], [4.844, 3.882, 15.145], [4.872, 7.804, 15.297], [1.606, 7.865, 15.332], [6.473, 5.829, 16.486], [3.239, 5.838, 16.498], [3.239, 2.272, 16.66], [-0.006, 2.279, 16.661], [6.469, 9.484, 16.686], [3.241, 9.472, 16.693], [4.861, 0.652, 18.678], [4.857, 7.585, 18.532], [4.855, 4.146, 18.508], [1.613, 0.661, 18.67], [1.616, 7.57, 18.534], [1.617, 4.149, 18.482], [3.256, 2.507, 20.246], [3.243, 9.261, 20.257], [3.238, 5.811, 20.184], [6.45, 2.518, 20.22], [6.453, 9.242, 20.252], [6.453, 5.83, 20.213], [4.866, 0.689, 21.88], [4.837, 7.534, 21.874], [4.862, 4.118, 21.965], [1.584, 0.677, 21.847], [1.614, 7.541, 21.878], [1.605, 4.134, 21.853]]}}], "notes_on_the_results": {"notes": ["in cell 1 one or more of the contact's atoms have at least four O neighbours, as in their oxide, which the mixed layer's thickness can miss; the barrier is that of this reacted interface", "at electron barriers under 0.37 eV the Fermi level is inside r²SCAN's own conduction band, whose electrons may hold the barrier up", "in its cell the two crystals have mixed, so the interface isn't abrupt: the barrier there is that of the mixed layer found, and not of the contact's own crystal and face, and the interface energy includes the heat of that reaction, as far as this thin cell and short search let it go", "the search could add or remove atoms at the chemical potentials given, as if from a reservoir, and the interface energy includes what that gained; had the two crystals been their only source, with pure elements left over, the same cells would give −1.48 J/m², or less if those elements reacted in turn"]}, "run_times": ["structure search with the learned potential PET-MAD (188 atoms): 886 s on 16 vCPUs (AMD EPYC).", "r²SCAN relaxation in our DFT code (188 atoms): 349 s on 16 vCPUs (Intel Xeon).", "r²SCAN single point in our DFT code (188 atoms): 8,293 s on 16 vCPUs (Intel Xeon)."]}